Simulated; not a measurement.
{"formula": "CuSn", "space_group": "P6_3/mmc", "property": "Raman spectrum", "method": {"name": "harmonic modes at Γ, from force constants by perturbation theory in r²SCAN", "program": "The DFT code, with our own scripts for the modes and their symmetries", "known_error": "In our tests on 8 metals, half of 23 measured Raman lines were met within 2.1%, but three were 13 to 15% off."}, "notes": ["The lines' areas aren't calculated.", "The k-points can move a metal's low modes far: in our tests a denser mesh raised one by half in one metal, and made a large imaginary one real in another.", "The values leave out spin–orbit coupling.", "The remaining notes are on the crystal's structure and ground state.", "r²SCAN puts grey tin, the reference for Sn, about 0.1 eV per atom too far below white tin, the metal (against the real difference in Mehl et al., arXiv:2010.07168). So a metal's formation energy can be about 0.1 eV too high for each Sn atom, as our fit to measured intermetallics also finds, with a wide scatter. That changes its energy above the hull only where elemental Sn is a competing phase."], "caution": "Some of these results are doubtful; see the notes after them.", "structure": {"cell": {"a": 4.135, "c": 5.021}, "sites": [["Cu", "2a", 0, 0, 0], ["Sn", "2c", "1/3", "2/3", 0.25]], "relaxed_in": "r²SCAN", "starting_structure": "a calculated one from the Materials Project"}, "values": {"lines_allowed_by_symmetry": 1, "strongest_line_cm-1": 112, "strongest_line_percent_of_area": null, "strongest_line_efficiency_1e-9_per_cm_per_sr": null, "total_efficiency_1e-9_per_cm_per_sr": null, "lines": [{"frequency_cm-1": 112, "symmetry": "E2g", "kinetic_energy_and_motion": "Sn 100%"}], "optical_modes_by_where_symmetry_allows_them": {"Raman": "E2g", "infrared": "A2u + E1u", "neither Raman nor infrared": "B1g + B2u + E2u"}}, "ground_state": {"method": "r²SCAN", "program": "dft", "energy_above_hull_meV_per_atom": 11, "magnetic_order": "none"}, "notes_on_the_results": {"notes": ["In r²SCAN the crystal has no gap, so any laser would be in resonance.", "A separate calculation of its harmonic spectrum, by frozen waves, found no imaginary mode at its own wavevectors."]}, "run_times": {"this_property": ["r²SCAN DFPT Γ-point phonons with their ground state (4 atoms, 3,328 k-points): 3.3 min on 16 vCPUs (AMD EPYC)."]}}